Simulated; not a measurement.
{"formula": "Sr2CrN3", "space_group": "P-1", "property": "point defect", "of": {"defect": "S on N's site", "site": ["N", "2i", 0.1327, 0.3542, 0.7372]}, "method": {"name": "r²SCAN supercell at one k-point, searched from several starting structures in PBEsol, corrected for its size, and set against HSE06's band edges", "program": "VASP 6.6.1, with our DFT code for the band edges and the permittivity, and pydefect 0.10.1 for the correction", "known_error": "Twenty donors' levels were 0.15 eV from measured ones on average, but the seven deeper than 0.1 eV were 0.4 off and the worst 1.4; formation energies were 0.5 eV off for Schottky and Frenkel pairs, nearly all in halides, and a like calculation of neutral oxygen vacancies was 0.8 eV off."}, "notes": ["N₂ is taken as no richer than at 1000 K and 1 bar, and all else is at 0 K."], "caution": "Some of these results are doubtful; see the notes after them.", "structure": {"cell": {"a": 5.716, "b": 5.952, "c": 6.644, "alpha": 72.94, "beta": 67.99, "gamma": 64.38}, "sites": [["Sr", "2i", 0.0839, 0.1851, 0.1699], ["Sr", "2i", 0.3416, 0.557, 0.3032], ["Cr", "2i", 0.3617, 0.0575, 0.6819], ["N", "2i", 0.1327, 0.3542, 0.7372], ["N", "2i", 0.3089, 0.9163, 0.4923], ["N", "2i", 0.4003, 0.8377, 0.909]], "relaxed_in": "r²SCAN", "starting_structure": "a measured one from the Crystallography Open Database"}, "values": {"host_band_gap_eV": 1.95, "stable_charges": [1, 0], "transition_levels": [{"charges": "+1/0", "above_valence_band_eV": 0.89, "below_conduction_band_eV": 1.06}], "formation_energy_with_fermi_level_at_valence_band_top_eV": {"+1": 1.27, "0": 2.16, "-1": 4.67}, "formation_energy_with_fermi_level_in_mid_gap_eV": 2.16, "growth_for_these_energies": {"favours_the_defect": "most", "chemical_potentials_from_elements_at_0_K_eV": {"S": -3.54, "N": -1.03}, "in_equilibrium_with": ["solid CrN from the Materials Project", "solid SrS from the Materials Project"]}, "unpaired_electrons": {"+1": 0, "0": 1}, "capture_of_a_carrier": {"charge_before": 1, "captures": "electron", "zero_phonon_line_eV": 1.06, "relaxation_energy_eV": 0.38, "mean_phonon_energy_meV": 70, "huang_rhys_factor": 5.4, "classical_barrier_to_nonradiative_capture_eV": 0.31, "emission_peak_if_radiative_eV": 0.69, "emission_width_at_300_K_eV": 0.41}}, "ground_state": {"method": "r²SCAN", "program": "our DFT code", "energy_above_hull_meV_per_atom": 0, "magnetic_order": "none"}, "notes_on_the_results": {"notes": ["Charges from +1 to −1 were calculated, in a supercell of 60 atoms whose images lie 9.5 Å apart. There, at one mean-value k-point, away from Γ, VASP relaxed ten defect structures with PBEsol, and then, with r²SCAN, the best at each charge that the defect held. A relaxation stops, often at its first step in the second functional, once it is predicted to gain under 4 meV more in the first or 8 meV in the second, and that gain is counted. One that runs out of steps may have up to 50 meV left. The size correction (after Kumagai and Oba) uses a static permittivity of 14.7 to 16.5 by axis. Of three sites it is on the one that is lowest at a charge of +1, by 0.21 and 0.46 eV in PBEsol. Its other charges were started only there, and on another site its levels may differ.", "Aligned by the mean electrostatic potential, HSE06's valence-band top lies 0.69 eV below r²SCAN's, and its conduction-band bottom 0.34 eV above r²SCAN's, whose gap is 0.93 eV with the supercell's settings. Unless it is said below, a deep level stays put while those edges move, so its depth changes by that edge's shift.", "At a charge of +1, it has 1 Cr at 2.16 Å, where N had 1 Cr at 1.73 Å. At a charge of 0, with one unpaired electron and 73% of the atoms' spin on one Cr, it has 1 Cr at 2.19 Å, where N had 1 Cr at 1.73 Å.", "At a charge of +1 the defect can capture an electron from the conduction-band bottom, which frees 1.06 eV. The atoms then move, by 1.4 amu^½ Å in mass-weighted distance, and give 0.38 eV to phonons, so the emission peaks at 0.69 eV. Of that relaxation, 0.17 eV is the correction for the cell's size, mostly for the ions' polarisation beyond it. The motion and its forces are only those within the cell. By the forces that set off that motion, the phonons' mean energy is 70 meV, and so the Huang–Rhys factor is 5.4. That makes the band 0.38 eV wide at half its height in the cold, and 0.41 eV at 300 K. The two states' parabolas cross 0.31 eV up, which is the classical barrier to capture without light. Any error in HSE06's gap passes into these energies. Stiff modes rule the phonons' mean energy, so the Huang–Rhys factor is a lower bound. In our tests in GaN, this method's emission peaks were 0.15 to 0.9 eV too low.", "At a charge of −1 the extra electrons spread widely from each of the search's usual starting structures that settled in PBEsol, whose conduction band lies too low. So three distorted starting structures were relaxed again at a k-point where that band lies 0.23 eV higher. None gave a settled structure with those electrons localised in the gap. A DX centre isn't ruled out.", "At a charge of −1, where it isn't stable, the last carriers may be the band's own, which only so small a cell holds near the defect. Only the nearest neighbours are listed, so longer bonds may be left out.", "The remaining notes are on the crystal's structure and ground state.", "At its size, the gap in r²SCAN is typically 20 to 40% too narrow, by our tests, and can be under half the real one."]}, "run_times": {"this_property": ["Our DFT code, r²SCAN single point (12 atoms, 48 k-points): 9 s on 4 vCPUs (AMD EPYC).", "Our DFT code, HSE06 single point with band energies (12 atoms, 100 k-points, bands at 6 k-points): 2.6 min on 16 vCPUs (AMD EPYC).", "Our DFT code, r²SCAN single point with band energies (12 atoms, 100 k-points, bands at 4 k-points): 16 s on 4 vCPUs (AMD EPYC).", "Our DFT code, r²SCAN DFPT Γ-point phonons, permittivity and Born charges with their ground state (12 atoms, 120 k-points, further k-points of its own for the field's response): 59 s on 16 vCPUs (AMD EPYC).", "pydefect, finite-size charge corrections, 11 runs: 2 to 3 s each on 4 vCPUs (Intel Xeon), summing to 24 s.", "Its runs, timed or not, include those on the perfect crystal, and any on an element, but not those behind its hull of competing phases."]}}